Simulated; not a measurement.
{"formula": "Mg2HgSe3", "space_group": "Cc", "property": "dielectric response", "method": {"name": "r²SCAN perturbation theory for the field, and r²SCAN+rVV10 finite displacements for the vibrations, at 0 K", "program": "dft", "known_error": "In our tests against measurements, in r²SCAN, electronic permittivities of main-group and closed-shell compounds were typically 4% too high (65 crystals), and static ones under 20 were 4% off (85, mostly measured at room temperature)."}, "notes": ["The indices and the reflectance, at normal incidence, hold well below the gap and above the vibrations, and the polarisability is by Clausius and Mossotti's relation. A single permittivity is a mean over directions, and the single index and the reflectance follow from the mean electronic permittivity. The principal indices are listed lowest first, and the birefringence is their spread.", "Tensors have x along a and y in the plane of a and b, and a Born tensor is that of the atom at its site's listed position, with a row for each direction of the field. An element's sites are numbered in the structure's order.", "The listed frequencies are harmonic, at Γ and transverse, with each degenerate set given once. Stability away from Γ wasn't calculated.", "The static permittivity is for a cell that keeps its shape, so it leaves out any part from a piezoelectric strain.", "The values leave out spin–orbit coupling.", "The remaining notes are on the crystal's structure and ground state.", "The gap in r²SCAN+rVV10 is typically 20 to 30% too narrow, by our tests."], "structure": {"cell": {"a": 7.337, "b": 12.709, "c": 7.361, "beta": 109.6}, "sites": [["Mg", "4a", 0, 0.0821, 0], ["Mg", "4a", 0.0043, 0.2491, 0.5003], ["Hg", "4a", 0.0036, 0.4137, -0.0001], ["Se", "4a", 0.3707, 0.0876, 0.116], ["Se", "4a", 0.3745, 0.2571, 0.6309], ["Se", "4a", 0.3896, 0.4161, 0.1309]], "relaxed_in": "r²SCAN+rVV10", "starting_structure": "a calculated one from the Alexandria database"}, "values": {"static_permittivity": 10.0, "electronic_permittivity": 5.6, "ionic_permittivity": 4.4, "refractive_index": 2.37, "principal_refractive_indices": [2.351, 2.359, 2.391], "birefringence": 0.04, "reflectance_below_the_gap": 0.165, "electronic_polarisability_Å3_per_formula_unit": 23.4, "static_permittivity_tensor": [[9.82, 0, -0.51], [0, 9.65, 0], [-0.51, 0, 10.5]], "electronic_permittivity_tensor": [[5.57, 0, 0.01], [0, 5.53, 0], [0.01, 0, 5.72]], "born_charges_e": [{"site": "Mg1", "mean": 1.93, "tensor": [[1.92, 0.31, 0.15], [-0.32, 1.98, 0], [0.18, 0.02, 1.9]]}, {"site": "Mg2", "mean": 1.93, "tensor": [[1.97, 0.26, -0.09], [-0.38, 1.93, -0.26], [-0.1, 0.28, 1.9]]}, {"site": "Hg", "mean": 2.51, "tensor": [[2.47, -0.03, -0.06], [-0.02, 2.44, -0.21], [-0.08, 0.24, 2.62]]}, {"site": "Se1", "mean": -2.2, "tensor": [[-2.12, 0.05, 0], [0.03, -2.11, 0], [0.02, -0.01, -2.36]]}, {"site": "Se2", "mean": -2.08, "tensor": [[-2.07, 0.1, 0.08], [0.05, -2.16, -0.1], [0.11, -0.03, -2.03]]}, {"site": "Se3", "mean": -2.09, "tensor": [[-2.18, 0.04, -0.08], [0.01, -2.07, -0.04], [-0.14, -0.04, -2.03]]}], "infrared_active_frequencies_cm-1": [27, 28, 39, 41, 53, 61, 71, 77, 88, 92, 137, 137, 148, 149, 155, 159, 162, 163, 166, 167, 176, 272, 274, 274, 278, 280, 281, 282, 283, 286, 288, 289, 303], "permittivity_that_each_adds": [0.01, 0.22, 0.08, 0.55, 0.34, 0.36, 0.05, 0.01, 0.08, 0.01, 0.28, 0.05, 0.01, 0.2, 0.18, 0.15, 0.07, 0.02, 0.0, 0.13, 0.0, 0.06, 0.11, 0.01, 0.0, 0.07, 0.2, 0.4, 0.39, 0.27, 0.04, 0.07, 0.0], "other_optical_frequencies_cm-1": [], "highest_polar_longitudinal_frequency_cm-1": 325}, "ground_state": {"method": "r²SCAN+rVV10", "program": "dft", "energy_above_hull_meV_per_atom": 33, "magnetic_order": "none"}, "notes_on_the_results": {"notes": ["Of the 4.40 that the ions add to the mean permittivity, 0.55 comes from the vibration at 41 cm⁻¹ (kinetic energy 45% Se, 41% Hg and 14% Mg), 0.40 from that at 282 cm⁻¹ (79% Mg and 21% Se) and 0.39 from that at 283 cm⁻¹ (78% Mg and 22% Se). The lowest vibration that adds 0.1 or more is at 28 cm⁻¹ (71% Hg and 25% Se), and adds 0.22. The polar vibrations' mean frequency, weighted by what each adds and taken over inverse squares, is 68 cm⁻¹.", "The lowest optical vibration's kinetic energy is 75% Hg and 22% Se, and the highest one's 94% Mg."]}, "run_times": {"this_property": ["r²SCAN+rVV10 finite-difference Γ-point phonons with their ground state (12 atoms, 60 k-points): 3.4 min on 16 vCPUs (AMD EPYC).", "r²SCAN DFPT permittivity and Born charges with their ground state (12 atoms, 60 k-points, 60-point k-mesh for the density and further k-points of its own for the field's response): 81 s on 16 vCPUs (AMD EPYC).", "Together these used 76 vCPU-minutes."]}}